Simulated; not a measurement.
{"formula": "AgMnTe4", "space_group": "C2/m", "property": "band gap", "method": {"name": "HSE06, without phonons or spin–orbit coupling", "program": "dft", "known_error": "In our tests HSE06 left no gap in two magnets that are measured to have one of about 1 eV or more."}, "notes": ["The calculation keeps the crystal's symmetry, so it could miss a gap that needs orbitals or charges to order, or atoms to pair.", "The remaining notes are on the crystal's structure and ground state.", "r²SCAN+rVV10 can give a metal moments that are too large, or that the real one lacks, and can choose the wrong order."], "caution": "The crystal's structure or ground state is in some doubt; see the notes after the results.", "structure": {"cell": {"a": 13.454, "b": 4.01, "c": 7.446, "beta": 125.33}, "sites": [["Ag", "2a", 0, 0, 0], ["Mn", "2d", 0, 0.5, 0.5], ["Te", "4i", 0.1199, 0, 0.807], ["Te", "4i", 0.3477, 0, 0.6388]], "relaxed_in": "r²SCAN+rVV10", "starting_structure": "a calculated one from the Alexandria database"}, "values": {"band_gap_eV": 0.0}, "ground_state": {"method": "r²SCAN+rVV10", "program": "dft", "energy_above_hull_meV_per_atom": 45, "band_gap_eV": 0.0, "band_gap_with_spin_orbit_eV": 0.0, "magnetic_order": "ferromagnetic"}, "notes_on_the_results": {"notes": ["Neither spin has a gap at the Fermi level in HSE06.", "The remaining notes are on the crystal's structure and ground state.", "The crystal's relaxation moved far from the starting structure.", "The crystal's strongest bonds, judged by their lengths, formed layers before its relaxation, and now form a three-dimensional network."]}, "run_times": {"this_property": ["HSE06 single point with band energies, 2 runs (6 atoms, 108 k-points, bands at 7 k-points, spin-polarised): 50 to 60 s each on 16 vCPUs (AMD EPYC).", "PBEsol+U single point, 2 runs (6 atoms, 24 k-points, spin-polarised): 6 to 13 s each on 4 vCPUs.", "PBEsol+U search for the lowest filling of the orbitals (6 atoms, 24 k-points, spin-polarised, light settings): 7 s on 4 vCPUs (AMD EPYC).", "Together these used 31 vCPU-minutes."]}}